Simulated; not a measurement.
{"formula": "LaMn2Si2B", "space_group": "P4/mmm", "property": "Bader charges", "method": {"name": "r²SCAN, with Bader's analysis of the density", "program": "our DFT code", "known_error": "In our tests on over 100 crystals, our DFT code's and VASP's mean charges of an element differed by 0.01 e in the median, and by about 0.3 e at most, in perchlorates, where our DFT code's match a calculation with all the electrons."}, "notes": ["A Bader charge is not an oxidation state: in a salt it's usually smaller, and in an alloy it also counts how the atoms share the space.", "Our own script averages the atoms' charges, and gives any maximum of the density on a bond between two like atoms of a non-metal or metalloid to those atoms.", "Electrons between the atoms, as in an electride, count as an atom's unless the density has a maximum there.", "The remaining notes are on the crystal's structure and ground state.", "r²SCAN can give a metal moments that are too large, or that the real one lacks, and can choose the wrong order."], "caution": "The crystal's structure or ground state is in some doubt; see the notes after the results.", "values": {"mean_charges_e": {"La": 1.46, "Mn": 0.51, "Si": -0.78, "B": -0.91}, "mean_basin_volumes_Å3": {"La": 20.4, "Mn": 11.4, "Si": 19.8, "B": 11.2}}, "structure": {"cell": {"a": 4.126, "c": 5.529}, "sites": [["La", "1a", 0, 0, 0], ["Mn", "2e", 0, 0.5, 0.5], ["Si", "2h", 0.5, 0.5, 0.2282], ["B", "1b", 0, 0, 0.5]], "relaxed_in": "r²SCAN", "starting_structure": "a calculated one, made by putting other elements into a structure from the Materials Project or the Crystallography Open Database and relaxing it with the learned potential PET-OMat"}, "ground_state": {"method": "r²SCAN", "program": "our DFT code", "energy_above_hull_meV_per_atom": 111, "magnetic_order": "ferromagnetic", "kind_of_order_is_decided_in_this_method": false}, "notes_on_the_results": {"notes": ["The remaining notes are on the crystal's structure and ground state.", "The magnetic order is undecided, since the lowest states are too close to rank with confidence."]}, "run_times": {"this_property": ["Our DFT code, r²SCAN single point with Bader charges (6 atoms, 864 k-points, spin-polarised): 36 s on 4 vCPUs (AMD EPYC)."]}}